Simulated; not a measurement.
{"formula": "SrFe(SeO4)2", "space_group": "P-1", "property": "dielectric response", "method": {"name": "r²SCAN+U (U = 2.5 eV on Fe) finite displacements for the vibrations and the Born charges, by forces and Berry phases, and HSE06 perturbation theory for the electronic permittivity, at 0 K, in its magnetic order", "program": "dft", "known_error": "In our tests of this method on magnetic insulators in which HSE06 gave a value, most of them with a U, the electronic permittivity was typically 5% from the measured one (12 crystals, whose mean errors reached 10%), and the static one typically 7% (15, many measured at room temperature, whose mean errors reached 21%)."}, "notes": ["Perturbation theory here doesn't take r²SCAN with spin, so the electronic permittivity is HSE06's, on the same structure.", "The indices and the reflectance, at normal incidence, hold well below the gap and above the vibrations, and the polarisability is by Clausius and Mossotti's relation. A single permittivity is a mean over directions, and the single index and the reflectance follow from the mean electronic permittivity. The principal indices are listed lowest first, and the birefringence is their spread.", "Tensors have x along a and y in the plane of a and b, and a Born tensor is that of the atom at its site's listed position, with a row for each direction of the field. An element's sites are numbered in the structure's order.", "The listed frequencies are harmonic, at Γ and transverse, with each degenerate set given once. Stability away from Γ wasn't calculated.", "The remaining notes are on the crystal's structure and ground state.", "The crystal's structure is within 0.1 Å of space group R-3.", "In our tests on oxides, the gap in r²SCAN with a U missed measured ones by 0.5 eV on average, and was about as often too wide as too narrow.", "r²SCAN+U can choose the wrong magnetic order, or give one to a crystal that really has none.", "With a U, an order of the d orbitals can distort a crystal far more than it really does."], "caution": "The crystal's structure or ground state is in some doubt; see the notes after the results.", "structure": {"cell": {"a": 4.957, "b": 4.975, "c": 7.823, "alpha": 90.37, "beta": 108.38, "gamma": 119.61}, "sites": [["Sr", "1a", 0, 0, 0], ["Fe", "1g", 0, 0.5, 0.5], ["Se", "2i", 0.4935, 0.2455, 0.7399], ["O", "2i", 0.1308, 0.2218, 0.6763], ["O", "2i", 0.231, 0.457, 0.3227], ["O", "2i", 0.356, 0.6791, 0.0336], ["O", "2i", 0.4562, 0.9088, 0.6753]], "relaxed_in": "r²SCAN+U (U = 2.5 eV on Fe)", "starting_structure": "a calculated one from the Alexandria database"}, "values": {"static_permittivity": 11.0, "electronic_permittivity": 3.1, "ionic_permittivity": 7.92, "refractive_index": 1.76, "principal_refractive_indices": [1.728, 1.774, 1.779], "birefringence": 0.051, "reflectance_below_the_gap": 0.076, "electronic_polarisability_Å3_per_formula_unit": 15.3, "static_permittivity_tensor": [[11.6, 0.2, -0.01], [0.2, 12.3, 0.13], [-0.01, 0.13, 9.17]], "electronic_permittivity_tensor": [[3.16, 0.01, -0.01], [0.01, 3.15, 0.02], [-0.01, 0.02, 2.99]], "born_charges_e": [{"site": "Sr", "mean": 2.56, "tensor": [[2.64, 0.08, 0], [-0.09, 2.63, 0.01], [0.01, -0.01, 2.42]]}, {"site": "Fe", "mean": 2.52, "tensor": [[2.6, -0.54, 0.01], [0.44, 2.41, -0.15], [-0.02, -0.09, 2.54]]}, {"site": "Se", "mean": 3.4, "tensor": [[3.5, 0.28, -0.01], [-0.26, 3.42, 0], [0.01, -0.01, 3.29]]}, {"site": "O1", "mean": -1.53, "tensor": [[-2.06, 0.18, -0.38], [0.21, -1.21, 0.26], [-0.35, 0.25, -1.3]]}, {"site": "O2", "mean": -1.52, "tensor": [[-1.57, -0.4, 0.41], [-0.4, -1.67, 0.2], [0.38, 0.17, -1.3]]}, {"site": "O3", "mean": -1.46, "tensor": [[-1.25, -0.04, 0], [0.05, -1.25, -0.02], [0, 0, -1.87]]}, {"site": "O4", "mean": -1.45, "tensor": [[-1.24, 0.21, -0.03], [0.23, -1.81, -0.37], [-0.03, -0.36, -1.29]]}], "infrared_active_frequencies_cm-1": [72, 80, 102, 107, 112, 190, 203, 208, 294, 335, 338, 393, 433, 435, 820, 843, 849, 858], "permittivity_that_each_adds": [1.8, 1.42, 1.35, 0.41, 0.44, 0.27, 0.49, 0.42, 0.02, 0.05, 0.06, 0.35, 0.22, 0.21, 0.03, 0.14, 0.15, 0.09], "other_optical_frequencies_cm-1": [105, 122, 151, 180, 190, 289, 356, 365, 429, 435, 436, 821, 828, 842, 893], "highest_polar_longitudinal_frequency_cm-1": 914}, "ground_state": {"method": "r²SCAN+U", "program": "dft", "energy_above_hull_meV_per_atom": 94, "magnetic_order": "ferromagnetic", "kind_of_order_is_decided_in_this_method": false}, "notes_on_the_results": {"notes": ["Of the 7.92 that the ions add to the mean permittivity, 1.80 comes from the vibration at 72 cm⁻¹ (kinetic energy 59% Sr and 30% O), 1.42 from that at 80 cm⁻¹ (63% Sr and 25% O) and 1.35 from that at 102 cm⁻¹ (72% Sr, 17% O and 11% Se). The polar vibrations' mean frequency, weighted by what each adds and taken over inverse squares, is 99 cm⁻¹.", "The lowest optical vibration's kinetic energy is 59% Sr and 30% O, and the highest one's 78% O and 22% Se.", "The structure's symmetry forbids piezoelectricity.", "For comparison, the crystal was relaxed again and calculated wholly in PBEsol, with a U of 3.5 eV on Fe. Its volume there is 0.8% smaller. Its gap on the k-mesh is then 1.76 eV. That gives a mean electronic permittivity of 3.56 and a static one of 14.0, with the lowest vibration at 60 cm⁻¹. That relaxation, and any run in PBEsol with phonons or Berry phases, count in this record's times, but not in its values.", "The remaining notes are on the crystal's structure and ground state.", "The crystal's relaxation began in space group R-3 with 12 atoms in the primitive cell, and didn't keep that symmetry.", "The magnetic order is undecided, since the lowest states are too close to rank with confidence.", "The gap depends on the order: in r²SCAN+U and on the same k-points, another state, with opposed spins and no net moment, has a gap that is 0.07 eV wider."]}, "run_times": {"this_property": ["r²SCAN+U finite-difference Γ-point phonons with their ground state (12 atoms, 108 k-points, spin-polarised): 24 min on 16 vCPUs (Intel Xeon).", "r²SCAN+U single point with Berry-phase polarisation, 37 runs (12 atoms, 144 k-points, spin-polarised): 10 to 92 s each on 16 vCPUs, summing to 19 min.", "HSE06 single point (12 atoms, 32 k-points, spin-polarised): 3.6 min on 16 vCPUs (Intel Xeon).", "HSE06 DFPT permittivity and Born charges with their ground state (12 atoms, 32 k-points, further k-points of its own for the field's response, spin-polarised): 4.9 min on 16 vCPUs (AMD EPYC).", "PBEsol+U single point, 4 runs (12 atoms, spin-polarised): from 12 s (32 k-points, light settings) to 28 s (75 k-points) on 4 vCPUs (Intel Xeon), summing to 74 s.", "PBEsol+U search for the lowest filling of the orbitals, 2 runs (12 atoms, 18 k-points, spin-polarised, light settings): 9 to 18 s each on 4 vCPUs (Intel Xeon).", "PBEsol+U relaxation, 2 runs (12 atoms, spin-polarised): 23 s (75 k-points, 8 steps) and 74 s (256 k-points, 2 steps) on 16 vCPUs (Intel Xeon).", "PBEsol+U single point with band energies, 2 runs (12 atoms, 256 k-points, spin-polarised): 9 s (bands at 22 k-points) and 20 s (bands at 245 k-points) on 16 vCPUs.", "PBEsol+U DFPT Γ-point phonons, permittivity and Born charges with their ground state (12 atoms, 108 k-points, 144-point k-mesh for the field's response in a reduced basis, 320-point k-mesh for the sum of the electric susceptibility, spin-polarised): 14 min on 16 vCPUs (Intel Xeon).", "Together these used 18 vCPU-hours."]}}